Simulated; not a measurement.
{"formula": "BiB3S6", "space_group": "P1", "property": "electric field gradients and quadrupole couplings", "method": {"name": "r²SCAN", "program": "dft", "known_error": "In our tests on 74 crystals, 83 quadrupole couplings of various elements lay typically 10% from the measured ones, and within 25% four times in five, though small ones can be far off."}, "notes": ["The gradients are for atoms at rest. Vzz is the tensor's principal value of largest size. A coupling is the size of eQVzz/h, for the isotope's tabulated quadrupole moment Q (Stone, IAEA, INDC(NDS)-0833, 2021, and for Bi arXiv:2503.19488). A site's number counts its element's sites in the structure's order. The gradients are calculated with harder PAW data than usual, which can change the gradients at elements other than Bi by about a tenth.", "Spin–orbit coupling is left out, which can move the gradients at and beside Bi. In our tests it moved some heavy elements' by next to nothing, and Bi's in Bi₂Se₃ by over half.", "The remaining notes are on the crystal's structure and ground state.", "Without spin–orbit coupling, the gap in r²SCAN of a compound of Pb, Bi or Po can be far wider than the real one, as it is in PbTe and Bi₂Te₃.", "With spin–orbit coupling a gap in r²SCAN is usually too narrow, so it needn't be nearer the real one than the gap without."], "caution": "Some of these results are doubtful; see the notes after them.", "structure": {"cell": {"a": 4.592, "b": 5.481, "c": 7.775, "alpha": 98.65, "beta": 92.38, "gamma": 114.33}, "sites": [["Bi", "1a", 0, 0, 0], ["B", "1a", 0.4475, 0.2428, 0.6632], ["B", "1a", 0.6951, 0.799, 0.5255], ["B", "1a", 1.0014, 0.3789, 0.3986], ["S", "1a", 0.0898, 0.0817, 0.461], ["S", "1a", 0.3509, 0.4125, 0.8664], ["S", "1a", 0.3748, 0.6493, 0.3341], ["S", "1a", 0.5479, 0.9527, 0.723], ["S", "1a", 0.7292, 0.2589, 0.1815], ["S", "1a", 0.8214, 0.5234, 0.5949]], "relaxed_in": "r²SCAN", "starting_structure": "a calculated one from the Open Quantum Materials Database"}, "values": {"sites": {"Bi": {"Vzz_1e21_V_per_m2": 66.9, "asymmetry": 0.41, "Vzz_axis": "at 89° to its shortest bond (to S)", "isotope": "209Bi", "quadrupole_coupling_size_MHz": 683, "highest_NQR_line_MHz": 112}, "B1": {"Vzz_1e21_V_per_m2": -0.73, "asymmetry": 0.63, "isotope": "11B", "quadrupole_coupling_size_MHz": 0.72, "highest_NQR_line_MHz": 0.383}, "B2": {"Vzz_1e21_V_per_m2": -0.77, "asymmetry": 0.49, "isotope": "11B", "quadrupole_coupling_size_MHz": 0.753, "highest_NQR_line_MHz": 0.392}, "B3": {"Vzz_1e21_V_per_m2": -0.58, "asymmetry": 1.0, "isotope": "11B", "quadrupole_coupling_size_MHz": 0.574, "highest_NQR_line_MHz": 0.331}, "S1": {"Vzz_1e21_V_per_m2": -13.5, "asymmetry": 0.1, "isotope": "33S", "quadrupole_coupling_size_MHz": 22.7, "highest_NQR_line_MHz": 11.4}, "S2": {"Vzz_1e21_V_per_m2": -15.6, "asymmetry": 0.48, "isotope": "33S", "quadrupole_coupling_size_MHz": 26.2, "highest_NQR_line_MHz": 13.6}, "S3": {"Vzz_1e21_V_per_m2": -14.8, "asymmetry": 0.93, "isotope": "33S", "quadrupole_coupling_size_MHz": 24.9, "highest_NQR_line_MHz": 14.1}, "S4": {"Vzz_1e21_V_per_m2": -13.7, "asymmetry": 0.47, "isotope": "33S", "quadrupole_coupling_size_MHz": 23.0, "highest_NQR_line_MHz": 11.9}, "S5": {"Vzz_1e21_V_per_m2": -15.4, "asymmetry": 0.56, "isotope": "33S", "quadrupole_coupling_size_MHz": 25.9, "highest_NQR_line_MHz": 13.6}, "S6": {"Vzz_1e21_V_per_m2": -14.4, "asymmetry": 0.01, "isotope": "33S", "quadrupole_coupling_size_MHz": 24.2, "highest_NQR_line_MHz": 12.1}}}, "ground_state": {"method": "r²SCAN", "program": "dft", "energy_above_hull_meV_per_atom": 92, "magnetic_order": "none"}, "notes_on_the_results": {"notes": ["By Löwdin's projections, Bi's p orbital along the axis of Vzz holds 0.64 electrons, and the two across it 0.78 each on average. These counts move charge from anions to cations, so they compare only between sites with like neighbours, and to about 0.03 electron. In our tests an imbalance of under 0.2 electron followed the gradient poorly.", "Where the asymmetry is near 1, Vzz's sign and axis say little."]}, "run_times": {"this_property": ["r²SCAN single point with electric field gradients (10 atoms, 280 k-points, 800 eV cutoff): 18 s on 16 vCPUs (AMD EPYC).", "r²SCAN single point (10 atoms, 280 k-points): 10 s on 16 vCPUs (AMD EPYC).", "Together these used 7.5 vCPU-minutes."]}}